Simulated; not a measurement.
{"formula": "Mg3MnS4", "space_group": "P-43m", "property": "magnetocrystalline anisotropy and orbital moments", "method": {"name": "r²SCAN with spin–orbit coupling, in the projected form, by second variation", "program": "dft", "known_error": "On insulators with first-row d³ or high-spin d⁵ ions in our tests, it missed the measured anisotropy by up to 0.35 meV per magnetic atom. On eight of those in the DFT code, second variation missed by up to 0.13 meV, which was half of that crystal's measured value, and gave the wrong sign for one with a tiny anisotropy. r²SCAN has no unique form for spins that can tilt. On 60 random magnets with small cells, in the DFT code but with older PAW data and coarser k-meshes, the spin–orbit part in its multicollinear form, which we trust less, differed from the projected form's by a median of 21%, and had the other sign for 6. In the projected form, second variation came within 10% of self-consistent runs for 56 of the 58 of those that had both."}, "notes": ["The anisotropy is for 0 K, and includes the dipolar energy. We haven't tested the orbital moments against measurements.", "The remaining notes are on the crystal's structure and ground state.", "r²SCAN can choose the wrong magnetic order, or give one to a crystal that really has none."], "caution": "The crystal's structure or ground state is in some doubt; see the notes after the results.", "structure": {"cell": {"a": 5.645}, "sites": [["Mg", "3c", 0, 0.5, 0.5], ["Mn", "1a", 0, 0, 0], ["S", "4e", 0.2484, 0.2484, 0.2484]], "relaxed_in": "r²SCAN", "starting_structure": "a calculated one, made by putting other elements into a structure from the Materials Project or the Crystallography Open Database and relaxing it with the learned potential PET-OMat"}, "values": {"anisotropy_constant_MJ_per_m3": 0.025, "anisotropy_energy_meV_per_magnetic_atom": 0.028, "easy_axis": "a", "direction_is_clear_of_the_known_error": false, "orbital_moments_μB": {"spins along a": {"Mn": 0.005}, "spins along b": {"Mn": 0.005}}}, "ground_state": {"method": "r²SCAN", "program": "dft", "energy_above_hull_meV_per_atom": 34, "magnetic_order": "antiferromagnetic"}, "notes_on_the_results": {"notes": ["In the calculated order, spins are opposed in 2/3 of the Mn–Mn pairs at 5.64 Å and in 2/3 at 7.98 Å. The real crystal's pattern can be another.", "Spin–orbit coupling is added to the collinear state by second variation. In r²SCAN the spin moments within atomic spheres are Mn ±4.24 μB. Without spin–orbit coupling, and on a rough k-mesh, the gap is about 3.0 eV.", "The easy axis comes out as a. Spins at right angles to it, along b, cost 0.0282 meV per magnetic atom more, so K = 0.0252 MJ/m³, to within about 0.0001 from the k-points and their smearing. K is less than semilocal functionals usually miss by in an insulator, so which direction is easier isn't settled. The order has less symmetry than the crystal, and this is for the domain whose spins are reversed by the shortest step along b and kept by that along a.", "In meV per magnetic atom, the energy along b less that along a is made of +0.0002 from spin–orbit coupling in second variation and +0.0281 from the dipolar fields between the atoms (without a sample's shape). Half the change in each element's spin–orbit energy is Mg +0.0000, Mn +0.0002, S +0.0000. That splits what two elements cause together equally between them, and would add up to the first part if second order were exact.", "Orbital moments are means over a site's atoms, projected on orthogonalised (Löwdin) atomic orbitals, in second variation, and positive where parallel to the atom's spin.", "The dipolar part is summed over the spin density of the run without spin–orbit coupling. It leaves out each atom's field on itself, taking an atom to be all the points that lie nearest to it.", "In its projected form, r²SCAN sees the spin density only along the direction that is being tested, so a tilt of the spins away from that direction has no exchange field.", "By the DFT code's own check, second variation's spin–orbit part may be off even in sign, through terms of higher order in the coupling or too coarse a k-mesh.", "The finest k-mesh has 288 points, with a smearing of 0.05 eV. The directions are compared by their free energies at that smearing. The PAW data and the cutoff, of 528 eV, are the defaults of the DFT code.", "The remaining notes are on the crystal's structure and ground state.", "Another structure of this formula, one from Alexandria in space group P2/c, lies 15 meV per atom below the crystal.", "Without a U, the gap in r²SCAN of a compound with moments on an open d shell can be several times too narrow."]}, "run_times": {"this_property": ["r²SCAN single point (16 atoms, 36 k-points, spin-polarised): 26 s on 4 vCPUs (Intel Xeon).", "NumPy and SciPy, dipolar sum over the spin density: 15 s on 4 vCPUs (Intel Xeon).", "r²SCAN single point with force-theorem magnetic anisotropy, continued from the converged state (16 atoms, 36 k-points, 288-point k-mesh for the non-self-consistent bands, spin-polarised): 4.9 min on 4 vCPUs (Intel Xeon).", "Together these used 22 vCPU-minutes."]}}